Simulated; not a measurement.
{"formula": "SrLaGa3O7", "space_group": "Cmm2", "property": "electronic permittivity and Born charges", "method": {"name": "HSE06 perturbation theory, with the ions held, on the structure from r²SCAN", "program": "dft", "known_error": "In our tests of HSE06 on 19 crystals without moments, the electronic permittivity was typically 2% from the measured one, and at worst 35% too low."}, "notes": ["The indices and the reflectance, at normal incidence, hold well below the gap and above the vibrations, and the polarisability is by Clausius and Mossotti's relation. A single permittivity is a mean over directions, and the single index and the reflectance follow from the mean electronic permittivity. The principal indices are listed lowest first, and the birefringence is their spread.", "Tensors have x along a and y in the plane of a and b, and a Born tensor is that of the atom at its site's listed position, with a row for each direction of the field. An element's sites are numbered in the structure's order.", "The structure's stability wasn't tested in HSE06.", "The remaining notes are on the crystal's structure and ground state.", "The gap in r²SCAN is typically 20 to 30% too narrow, by our tests."], "caution": "Some of these results are doubtful; see the notes after them.", "values": {"electronic_permittivity": 3.25, "refractive_index": 1.8, "principal_refractive_indices": [1.781, 1.813, 1.818], "birefringence": 0.038, "reflectance_below_the_gap": 0.082, "electronic_polarisability_Å3_per_formula_unit": 17.7, "electronic_permittivity_tensor": [[3.31, 0, 0], [0, 3.17, 0], [0, 0, 3.29]], "born_charges_e": [{"site": "Sr", "mean": 2.52, "tensor": [[2.36, 0, 0], [0, 2.76, -0.17], [0, -0.19, 2.43]]}, {"site": "La", "mean": 3.98, "tensor": [[4.57, 0, -0.13], [0, 3.28, 0], [0.02, 0, 4.08]]}, {"site": "Ga1", "mean": 2.75, "tensor": [[2.79, -0.23, 0], [-0.22, 3.15, 0], [0, 0, 2.32]]}, {"site": "Ga2", "mean": 2.6, "tensor": [[2.65, 0, 0.15], [0, 2.46, 0], [-0.03, 0, 2.68]]}, {"site": "Ga3", "mean": 2.57, "tensor": [[2.62, 0, 0], [0, 2.35, -0.15], [0, 0.12, 2.72]]}, {"site": "O1", "mean": -2.06, "tensor": [[-2.74, 0, 0], [0, -1.57, 0], [0, 0, -1.88]]}, {"site": "O2", "mean": -2.21, "tensor": [[-2.0, 0, 0], [0, -2.31, 0], [0, 0, -2.31]]}, {"site": "O3", "mean": -2.1, "tensor": [[-2.39, 0, -0.34], [0, -1.55, 0], [-0.43, 0, -2.37]]}, {"site": "O4", "mean": -2.08, "tensor": [[-1.99, 0, 0], [0, -1.94, 0.24], [0, 0.29, -2.32]]}, {"site": "O5", "mean": -1.98, "tensor": [[-2.3, 0.29, 0.15], [0.31, -1.86, 0], [0.2, -0.11, -1.79]]}, {"site": "O6", "mean": -2.06, "tensor": [[-1.83, -0.08, 0.25], [-0.05, -2.43, -0.37], [0.26, -0.38, -1.94]]}]}, "measured": ["Measured on SrLaGa3O7 (melilite, P-421m): refractive index 1.82 (single crystal, at 633 nm, Pr-doped)."], "structure": {"cell": {"a": 11.395, "b": 11.372, "c": 5.336}, "sites": [["Sr", "4e", 0, 0.1616, 0], ["La", "4d", 0.3364, 0, 0.0173], ["Ga", "4c", 0.25, 0.25, 0.51], ["Ga", "4d", 0.144, 0, 0.4751], ["Ga", "4e", 0, 0.3565, 0.5426], ["O", "2a", 0, 0, 0.3273], ["O", "2b", 0, 0.5, 0.7067], ["O", "4d", 0.1485, 0, 0.8119], ["O", "4e", 0, 0.3683, 0.205], ["O", "8f", 0.1264, 0.2918, 0.7114], ["O", "8f", 0.2158, 0.1241, 0.305]], "relaxed_in": "r²SCAN", "starting_structure": "a calculated one from the Alexandria database"}, "ground_state": {"method": "r²SCAN", "program": "dft", "energy_above_hull_meV_per_atom": 0, "magnetic_order": "none"}, "notes_on_the_results": {"notes": ["Those differ slightly, which adds to the error of any difference between the runs, and can by itself fail a check.", "The field's k-mesh was a little too coarse. So HSE06's response is corrected by two thirds of the change that r²SCAN shows from that mesh to a converged one, since HSE06's electronic permittivity changed by about that share in our tests. Uncorrected, the mean electronic permittivity is 3.23."]}, "run_times": {"this_property": ["HSE06 single point (24 atoms, 8 k-points): 15 s on 16 vCPUs (AMD EPYC).", "HSE06 DFPT permittivity and Born charges with their ground state (24 atoms, 8 k-points): 8.8 min on 16 vCPUs (AMD EPYC).", "r²SCAN DFPT permittivity and Born charges with their ground state (24 atoms, 8 k-points): 80 s on 16 vCPUs (Intel Xeon).", "r²SCAN DFPT permittivity and Born charges with their ground state (24 atoms, 24 k-points, further k-points of its own for the field's response): 27 s on 16 vCPUs (AMD EPYC).", "Together these used 2.9 vCPU-hours."]}}